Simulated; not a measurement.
{"formula": "DyMoO4Cl", "space_group": "C2/m", "property": "point defect", "of": {"defect": "Cl on O's site", "site": ["O", "8j", 0.1997, 0.3106, 0.1529]}, "method": {"name": "r²SCAN supercell at one k-point, searched from several starting structures in PBEsol, relaxed in VASP, given its energies by single points in our DFT code, corrected for its size, and set against HSE06's band edges", "program": "VASP 6.6.1 for the supercells' structures, with our DFT code for their energies, our DFT code for the band edges and the permittivity, and pydefect 0.10.1 for the correction", "known_error": "This sort of defect wasn't checked systematically, but donors' levels deeper than 0.1 eV were 0.4 eV from measured ones on average, and anion vacancies' 0.6 eV; formation energies were 0.5 eV off for Schottky and Frenkel pairs, nearly all in halides, and a like calculation of neutral oxygen vacancies was 0.8 eV off. All those tests but the oxygen vacancies' had VASP's energies for the supercells, and not our DFT code's. The cells weren't relaxed again in our DFT code, which would usually change the energies only slightly. A capture's relaxation and emission peak are more sensitive to that."}, "notes": ["Charges from +1 to −1 were calculated, in a supercell of 56 atoms whose images lie 9.9 Å apart. There, at one mean-value k-point, away from Γ, VASP relaxed twelve defect structures with PBEsol, and then, with r²SCAN, the best at each charge that the defect held. A relaxation stops, often at its first step in the second functional, once it is predicted to gain under 4 meV more in the first or 8 meV in the second, and that gain is counted. One that runs out of steps may have up to 50 meV left. The size correction (after Kumagai and Oba) uses a static permittivity of 8.2 to 9.9 by axis. Of three sites it is on the one that is lowest at a charge of +1, by 0.11 and 0.36 eV in PBEsol. Its other charges were started only there, and on another site its levels may differ.", "Aligned by the mean electrostatic potential, HSE06's valence-band top lies 0.52 eV below r²SCAN's, and its conduction-band bottom 0.34 eV above r²SCAN's, whose gap is 2.95 eV with the supercell's settings. The 4f electrons of Dy are held in the core, so any band edge, level or trapping that they would bring is left out. Unless it is said below, a deep level stays put while those edges move, so its depth changes by that edge's shift.", "The competing phases have Dy only as trivalent, so a real phase with another valence could raise the defect's least cost.", "Only the nearest neighbours are listed, so longer bonds may be left out. In such a compound of Mo, HSE06's gap may be too wide as well as too narrow, and the levels' depths err with it. The edges' error also passes into the formation energies of charged states, and of those with a shallow or localised carrier.", "The remaining notes are on the crystal's structure and ground state.", "Dy is calculated as trivalent, with its 4f electrons held in the core, so their moment and levels are left out. Its PAW file is pslibrary's, regenerated with an added f projector that was set by agreement with VASP.", "The gap in r²SCAN is usually too narrow, but the 4f levels that are left out, above all Pr's and Tb's, can really lie inside a wide gap, and make the real one narrower still."], "caution": "Some of these results are doubtful; see the notes after them.", "structure": {"cell": {"a": 10.223, "b": 7.224, "c": 6.82, "beta": 107.25}, "sites": [["Dy", "4i", 0.2229, 0, 0.1105], ["Mo", "4i", 0.3625, 0, 0.7315], ["O", "4i", 0.2953, 0, 0.4654], ["O", "4i", 0.4584, 0, 0.2007], ["O", "8j", 0.1997, 0.3106, 0.1529], ["Cl", "4i", 0.0092, 0, 0.7636]], "relaxed_in": "r²SCAN", "starting_structure": "a calculated one from the Materials Project"}, "values": {"host_band_gap_eV": 3.8, "stable_charges": [1, 0], "transition_levels": [{"charges": "+1/0", "above_valence_band_eV": 2.4, "below_conduction_band_eV": 1.4}], "formation_energy_with_fermi_level_at_valence_band_top_eV": {"+1": null, "0": 1.5}, "formation_energy_with_fermi_level_in_mid_gap_eV": null, "growth_for_these_energies": {"favours_the_defect": "most", "chemical_potentials_from_elements_at_0_K_eV": {"Cl": -1.2, "O": -2.41}, "in_equilibrium_with": ["solid DyCl₃ from the Materials Project", "solid MoO₂ from the Materials Project"]}, "opposite_growth": {"chemical_potentials_from_elements_at_0_K_eV": {"Cl": -1.2, "O": -1.76}, "in_equilibrium_with": ["Cl₂ gas at 1000 K and 1 bar", "solid Dy₂Mo₃O₁₂ from the Materials Project", "solid Dy₂MoO₆ from the Materials Project"], "adds_to_formation_energy_eV": 0.66}, "unpaired_electrons": {"+1": 0, "0": 1}}, "ground_state": {"method": "r²SCAN", "program": "our DFT code", "energy_above_hull_meV_per_atom": 0, "magnetic_order_without_4f_moments": "none"}, "notes_on_the_results": {"notes": ["The formation energies and levels are from single points in our DFT code with r²SCAN, at the same k-point, on the structures that VASP relaxed: the perfect cell's and the defect's at charges of +1, 0 and −1. The elements' energies are our DFT code's too, as the chemical potentials are. The structures, the spins, the orbitals that decide which states count and the relaxation that follows a capture are VASP's. So are r²SCAN's own gap and band edges above, and the energy by which the perfect crystal traps a carrier, which therefore compares only roughly with the energies here. Our DFT code holds the 4f electrons of Dy in the core too, with an f projector that was set by agreement with VASP.", "No negative state was found to be stable in the gap (though the crossing (0/−1) lies only 0.24 eV inside the conduction band).", "At a charge of +1, it has 1 Mo at 2.51 Å, 2 Dy at 2.67 to 2.88 Å and 4 O at 2.80 to 2.96 Å, where O had 1 Mo at 1.79 Å, 2 Dy at 2.28 to 2.56 Å and 4 O at 2.74 to 3.05 Å, and lies 0.5 Å off the site, and one Mo atom has moved 1.0 Å away from the defect's site. At a charge of 0, with one unpaired electron and 84% of the atoms' spin on one Mo, it has 1 Mo at 2.46 Å, 2 Dy at 2.65 to 2.90 Å and 2 O at 2.86 to 2.96 Å, where O had 1 Mo at 1.79 Å, 2 Dy at 2.28 to 2.56 Å and 2 O at 2.74 to 3.05 Å, and lies 0.5 Å off the site, and one Mo atom has moved 1.0 Å away from the defect's site.", "These numbers aren't settled, and are only for information. With the Fermi level at the valence-band top, the formation energy came out at 5.54 eV at a charge of −1.", "Cl₂ and O₂ are taken as no richer than at 1000 K and 1 bar, and all else is at 0 K. With the Fermi level near enough to the valence-band top its energy may be below zero, and if so it would form until it had pushed the Fermi level back. The supercell's shape and volume were held, and the strain around this Cl reaches its images, so the formation energies may be too high or too low.", "At one or more charges, the potentials at the distant atoms, on which the correction for the supercell's size is aligned, disagree among themselves. So that correction is unusually uncertain there, and the values that it's likeliest to spoil aren't given."]}, "run_times": {"this_property": ["Our DFT code, r²SCAN single point (14 atoms, 48 k-points): 18 s on 4 vCPUs (Intel Xeon).", "Our DFT code, HSE06 single point with band energies (14 atoms, 48 k-points, bands at 5 k-points): 2.0 min on 16 vCPUs (Intel Xeon).", "Our DFT code, r²SCAN single point with band energies (14 atoms, 84 k-points, bands at 4 k-points): 22 s on 4 vCPUs (Intel Xeon).", "Our DFT code, r²SCAN DFPT Γ-point phonons, permittivity and Born charges with their ground state (14 atoms, 48 k-points): 9.4 min on 16 vCPUs (Intel Xeon).", "pydefect, finite-size charge corrections, 13 runs: 2 to 3 s each on 4 vCPUs (Intel Xeon), summing to 27 s.", "Our DFT code, r²SCAN single point, 4 runs (56 atoms, 1 k-point): from 15 s to 43 s (spin-polarised) on 16 vCPUs (Intel Xeon), summing to 1.9 min.", "Its runs, timed or not, include those on the perfect crystal, and any on an element, but not those behind its hull of competing phases."]}}